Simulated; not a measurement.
{"material": "amorphous SiO₂/largely crystalline HfO₂ with an oxide layer of Gd, at 10.9×10¹⁴ cations/cm²", "family": "thinner and thicker dipole layers between amorphous silica and largely crystalline hafnia", "design": {"dopant": "Gd", "codopant": null, "share": 50, "cations": 12}, "added_cations_1e14_per_cm2": {"Gd": 10.88}, "method": "Learned potentials made this structure. NEP89 quenched the two films, and PET-MAD relaxed them, and then, with every mass set to 25 u, melted the middle of the stack at 5000 K, held it at 3200 K for 4.5 ps, cooled it to 1400 K in 9 ps and then to 100 K, and relaxed it. r²SCAN in VASP at 420 eV (PAW, Γ point, dipole correction) then relaxed it for up to 12 steps, towards 0.12 eV/Å. Atoms tagged 0 stayed where the potentials put them, and those tagged 2 moved as one body. A threshold shift is the vacuum step of a blank, which is the same stack with a layer of HfO₂, less this stack's. The learned potential is poor for open 4f shells, so it melted Y in place of Gd, and only the DFT relaxation tells the two apart. There Gd is trivalent, with its 4f electrons held in the core, so their levels are left out of the gap. Our DFT code has no PAW file of Eu, Gd or Yb with 4f in the core, so VASP calculated these cells. The undoped ones are our DFT code's. The blank's layer has as many cations as this one. What HSE06 adds to the blank is taken from a blank with eight. No cell was tested for whether bonds still join the silica to the hafnia.", "check_against_measurements": "At this dose the method failed its check. With La, Al and Y, mean shifts from the blank were 0.37 V off, where predicting no shift gives 0.29, though the three came out in the measured order. From the stack with no layer, which wasn't the check's zero, they were 0.20 V off. The measured values were interpolated or scaled from other doses, and the other elements and quantities are unchecked at this one. Measured with Gd alone, in other stacks: about −0.35 V from a cap of unknown dose, though +0.11 V without the gate's silicon overlayer (Caraveo-Frescas et al., Applied Physics Letters, 2012).", "limits": "There is no silicon channel, gate metal or fixed charge, and the layer was put at the interface by hand. The potentials have no explicit long-range electrostatics. PET-MAD's energies favour large dipoles more than r²SCAN's do, so it probably exaggerates differences between layers. The slab's free faces can set its gap. The melt's height is fixed by an assumed volume for each oxide, which the added thickness mostly repeats.", "note": "This is one small glass. Its step scatters from glass to glass by 0.6 to 1.2 V, depending on the layer, so only the mean of many is a prediction. A state's shares are of its weight inside VASP's PAW spheres, and another division would give other shares.", "zero_of_the_shifts": "The blank only adds HfO₂ to HfO₂, which should shift nothing, yet its vacuum step lies 0.41 ± 0.05 V from that of the stack with no layer, for an unknown cause. So the zero of these shifts is unsure by about that much, and those from the blank were mostly more negative than the measured ones.", "threshold_shift_of_all_cells_V": {"mean": -0.701, "standard_error": 0.078, "cells": 128, "mean_from_the_stack_with_no_layer": -0.291}, "r2SCAN": {"vacuum_step_hafnia_less_silica_eV": -1.08, "slab_gap_eV": 4.362, "highest_filled_state_shares": {"O": 0.89, "Si": 0.0, "Hf": 0.0, "Gd": 0.1}, "lowest_empty_state_shares": {"O": 0.15, "Si": 0.0, "Hf": 0.81, "Gd": 0.04}, "threshold_shift_V": -0.675, "largest_force_left_eV_per_angstrom": 0.297, "dopants": {"Gd": {"effective_coordination_number": 5.0, "oxygen_bond_angstrom": 2.274, "share_of_its_oxygens_on_Si": 0.43, "share_of_its_oxygens_on_Hf": 0.4}}, "Si_O_Si_bridges": 41, "oxygens_on_one_Si": 14, "O_O_bonds": 0}, "structure_from_the_learned_potentials": {"cell_angstrom": [10.5, 10.5, 31.0], "elements": "O Si O Si O O O O O O Si O Si O O O O Si O Si O O O Si O O Si O O O O Si Si Si O O Si O Si O O O O O O O Si Si Si O Si O Si Si O Si O O O O Si O Si Si O O O O O O Si O O Hf O O Hf Hf Hf Hf O Hf O O Hf O Hf Hf Hf Hf O Hf O O O Hf O O Hf Hf O O O O O O O O O O O Hf Hf O O O O O Hf O Hf Hf O Hf Hf O O O Hf O O O O O O O Hf O O O O O O O Gd O O O O O Gd O O Gd O O O Gd Gd O O O Gd Gd Gd O Gd Gd O Gd O Gd O O", "tags": "011100111010010010100100011001100000111000110001110100000111101111111011211212222112122221111221122112222122121211212221211211122221121111121211111111111111111111111111111111", "positions_angstrom": [[3.092, 1.121, 7.765], [4.463, 10.208, 15.191], [5.418, 5.751, 9.765], [3.186, 6.879, 11.8], [2.183, 6.984, 5.974], [3.866, 6.94, 8.014], [1.759, 2.4, 9.591], [10.283, 7.375, 10.567], [3.962, 0.424, 11.619], [9.058, 6.115, 8.683], [2.56, 10.113, 11.393], [5.565, 9.463, 7.606], [1.804, 0.98, 8.73], [0.532, 4.844, 9.867], [3.583, 2.873, 5.951], [0.832, 9.074, 6.612], [9.875, 2.542, 10.382], [8.568, 6.41, 7.172], [2.042, 10.317, 9.85], [7.041, 9.083, 8.168], [3.903, 4.361, 8.248], [8.04, 7.177, 12.078], [1.005, 6.893, 8.285], [4.42, 4.039, 6.734], [9.868, 6.897, 6.283], [4.617, 6.7, 12.57], [7.516, 10.199, 10.834], [9.535, 0.22, 5.604], [8.294, 2.97, 8.233], [10.106, 5.038, 13.256], [2.771, 8.48, 11.688], [8.001, 0.454, 6.137], [0.483, 0.132, 6.339], [3.167, 1.306, 6.16], [6.786, 10.088, 5.399], [8.024, 4.979, 6.55], [5.277, 0.816, 12.495], [10.111, 8.147, 13.054], [7.337, 3.059, 12.507], [7.524, 7.674, 7.414], [7.779, 2.079, 5.958], [0.487, 0.898, 7.786], [7.004, 9.061, 9.77], [7.026, 4.474, 13.2], [7.997, 10.326, 7.666], [5.934, 3.531, 6.94], [3.774, 6.914, 6.37], [8.351, 2.586, 9.828], [0.779, 3.356, 10.451], [1.47, 0.074, 12.495], [7.532, 3.424, 6.882], [1.988, 6.232, 12.719], [3.947, 5.738, 9.121], [5.308, 9.598, 6.009], [4.627, 8.132, 5.658], [0.841, 7.464, 6.761], [4.285, 0.281, 5.592], [7.683, 1.13, 10.106], [6.447, 10.251, 12.053], [0.659, 2.351, 15.45], [1.362, 3.696, 15.934], [4.343, 5.45, 5.906], [0.002, 6.291, 9.394], [1.171, 4.843, 13.112], [7.599, 3.613, 10.878], [5.865, 1.21, 18.147], [1.33, 3.572, 12.005], [2.97, 6.107, 10.375], [8.955, 9.628, 11.308], [1.712, 0.873, 5.527], [9.323, 8.076, 11.671], [5.888, 2.285, 12.264], [3.681, 3.08, 23.594], [6.421, 1.322, 20.089], [0.588, 7.16, 15.399], [8.881, 8.327, 25.549], [3.975, 6.505, 21.463], [10.178, 3.076, 25.177], [2.267, 8.328, 24.076], [4.93, 3.076, 25.179], [6.402, 10.076, 23.787], [6.476, 8.314, 20.312], [7.795, 8.384, 21.936], [8.93, 6.575, 23.591], [9.135, 10.1, 21.4], [8.881, 1.329, 25.549], [10.178, 6.575, 25.177], [10.179, 10.075, 25.178], [7.515, 1.326, 24.073], [1.313, 1.264, 20.171], [7.919, 6.787, 19.924], [3.976, 3.1, 21.478], [5.036, 1.334, 21.582], [8.93, 10.075, 23.592], [3.632, 8.329, 25.552], [6.585, 4.806, 20.059], [0.305, 10.199, 15.041], [3.632, 4.833, 25.553], [2.266, 4.829, 24.077], [9.216, 6.593, 21.442], [2.498, 8.281, 21.869], [0.822, 4.826, 25.599], [3.632, 1.329, 25.552], [8.882, 4.828, 25.55], [1.153, 6.578, 23.788], [0.081, 10.068, 19.787], [8.932, 3.076, 23.591], [6.075, 8.325, 25.597], [10.291, 1.332, 21.598], [6.403, 3.076, 23.788], [10.287, 8.325, 21.578], [4.929, 10.075, 25.178], [1.276, 4.809, 20.366], [1.715, 8.425, 18.06], [6.074, 1.326, 25.6], [7.871, 2.862, 19.905], [1.152, 3.076, 23.79], [1.153, 10.078, 23.789], [7.516, 4.826, 24.074], [7.778, 1.31, 21.936], [2.265, 1.327, 24.077], [1.289, 8.295, 20.14], [2.616, 6.445, 19.894], [7.515, 8.327, 24.074], [3.906, 10.027, 21.518], [5.073, 4.786, 21.722], [7.263, 6.797, 15.469], [3.681, 10.077, 23.593], [4.929, 6.575, 25.177], [6.402, 6.576, 23.786], [3.681, 6.579, 23.593], [10.323, 4.81, 21.758], [7.737, 10.136, 19.876], [0.824, 8.326, 25.601], [0.025, 3.18, 19.781], [2.527, 1.301, 21.896], [9.145, 3.022, 21.487], [7.788, 4.812, 21.767], [2.529, 4.806, 21.952], [0.824, 1.325, 25.601], [5.036, 8.261, 21.785], [6.074, 4.825, 25.599], [5.174, 9.913, 19.913], [5.781, 9.415, 15.759], [9.163, 3.248, 17.983], [0.291, 4.565, 16.879], [2.615, 3.098, 19.934], [4.915, 0.795, 14.082], [8.502, 2.105, 13.054], [3.708, 0.274, 16.521], [5.196, 7.343, 14.952], [3.635, 9.015, 14.455], [5.263, 3.19, 19.762], [4.031, 8.993, 17.966], [3.842, 7.188, 16.623], [5.402, 6.514, 19.94], [9.002, 8.797, 17.299], [9.134, 6.598, 14.274], [6.492, 5.771, 11.532], [6.296, 8.354, 18.199], [7.556, 4.803, 18.208], [2.738, 3.774, 16.815], [0.201, 10.269, 17.233], [7.876, 6.967, 17.604], [1.437, 8.698, 14.038], [1.658, 1.284, 18.196], [7.343, 10.231, 17.335], [1.781, 6.493, 17.003], [2.644, 10.004, 19.951], [10.487, 1.337, 13.684], [1.847, 4.481, 14.55], [3.659, 2.195, 17.921], [8.977, 1.218, 17.355], [0.132, 6.461, 19.796]]}, "structure_after_r2SCAN": {"cell_angstrom": [10.5, 10.5, 31.0], "elements": "O Si O Si O O O O O O Si O Si O O O O Si O Si O O O Si O O Si O O O O Si Si Si O O Si O Si O O O O O O O Si Si Si O Si O Si Si O Si O O O O Si O Si Si O O O O O O Si O O Hf O O Hf Hf Hf Hf O Hf O O Hf O Hf Hf Hf Hf O Hf O O O Hf O O Hf Hf O O O O O O O O O O O Hf Hf O O O O O Hf O Hf Hf O Hf Hf O O O Hf O O O O O O O Hf O O O O O O O Gd O O O O O Gd O O Gd O O O Gd Gd O O O Gd Gd Gd O Gd Gd O Gd O Gd O O", "tags": "011100111010010010100100011001100000111000110001110100000111101111111011211212222112122221111221122112222122121211212221211211122221121111121211111111111111111111111111111111", "positions_angstrom": [[3.092, 1.121, 7.765], [4.484, 9.771, 14.937], [5.417, 5.822, 9.728], [3.132, 6.704, 11.729], [2.183, 6.984, 5.974], [3.866, 6.94, 8.014], [1.736, 2.37, 9.622], [10.255, 7.344, 10.584], [3.902, 0.176, 11.525], [9.058, 6.115, 8.683], [2.494, 9.911, 11.276], [5.565, 9.463, 7.606], [1.804, 0.98, 8.73], [0.476, 4.808, 9.838], [3.583, 2.873, 5.951], [0.832, 9.074, 6.612], [9.83, 2.504, 10.386], [8.568, 6.41, 7.172], [1.989, 10.232, 9.756], [7.041, 9.083, 8.168], [3.903, 4.361, 8.248], [7.979, 7.204, 12.101], [1.005, 6.893, 8.285], [4.42, 4.039, 6.734], [9.868, 6.897, 6.283], [4.586, 6.48, 12.405], [7.53, 10.139, 10.829], [9.535, 0.22, 5.604], [8.294, 2.97, 8.233], [9.991, 5.172, 13.211], [2.688, 8.274, 11.506], [8.001, 0.454, 6.137], [0.483, 0.132, 6.339], [3.167, 1.306, 6.16], [6.786, 10.088, 5.399], [8.024, 4.979, 6.55], [5.186, 0.605, 12.4], [10.101, 8.11, 13.085], [7.078, 2.879, 12.421], [7.524, 7.674, 7.414], [7.779, 2.079, 5.958], [0.487, 0.898, 7.786], [7.09, 8.985, 9.758], [6.68, 4.254, 13.128], [7.997, 10.326, 7.666], [5.934, 3.531, 6.94], [3.774, 6.914, 6.37], [8.316, 2.521, 9.81], [0.729, 3.331, 10.446], [1.412, -0.152, 12.39], [7.532, 3.424, 6.882], [1.99, 6.099, 12.764], [3.947, 5.738, 9.121], [5.308, 9.598, 6.009], [4.627, 8.132, 5.658], [0.841, 7.464, 6.761], [4.285, 0.281, 5.592], [7.68, 1.048, 10.064], [6.414, 10.107, 11.994], [0.128, 2.111, 15.144], [0.885, 3.344, 15.778], [4.343, 5.45, 5.906], [-0.001, 6.28, 9.392], [1.021, 4.78, 13.107], [7.489, 3.5, 10.836], [5.47, 0.141, 17.982], [1.226, 3.56, 11.998], [2.885, 5.918, 10.328], [8.968, 9.626, 11.401], [1.712, 0.873, 5.527], [9.304, 8.025, 11.716], [5.665, 2.095, 12.071], [3.382, 2.135, 23.349], [6.129, 0.387, 19.908], [0.696, 7.078, 15.448], [8.582, 7.382, 25.304], [3.686, 5.557, 21.219], [9.879, 2.13, 24.932], [1.968, 7.383, 23.831], [4.631, 2.131, 24.934], [6.102, 9.131, 23.542], [6.206, 7.326, 20.105], [7.512, 7.446, 21.696], [8.631, 5.63, 23.346], [8.87, 9.187, 21.165], [8.582, 0.384, 25.304], [9.879, 5.63, 24.932], [9.88, 9.13, 24.933], [7.216, 0.381, 23.828], [1.07, 0.343, 19.962], [7.644, 5.792, 19.732], [3.671, 2.165, 21.262], [4.745, 0.422, 21.384], [8.631, 9.13, 23.346], [3.333, 7.384, 25.307], [6.289, 3.849, 19.855], [0.288, 9.919, 14.957], [3.332, 3.888, 25.308], [1.966, 3.884, 23.832], [8.955, 5.686, 21.235], [2.229, 7.342, 21.645], [0.523, 3.881, 25.354], [3.332, 0.384, 25.306], [8.582, 3.883, 25.305], [0.854, 5.633, 23.543], [-0.146, 9.138, 19.581], [8.633, 2.131, 23.346], [5.776, 7.38, 25.352], [10.003, 0.429, 21.327], [6.104, 2.13, 23.543], [10.0, 7.432, 21.381], [4.63, 9.13, 24.933], [0.979, 3.912, 20.113], [1.605, 7.653, 17.997], [5.775, 0.381, 25.355], [7.585, 1.932, 19.669], [0.853, 2.131, 23.545], [0.854, 9.133, 23.544], [7.217, 3.881, 23.828], [7.485, 0.369, 21.694], [1.966, 0.382, 23.832], [1.039, 7.394, 19.968], [2.345, 5.497, 19.642], [7.216, 7.382, 23.829], [3.67, 9.095, 21.337], [4.777, 3.839, 21.482], [7.092, 6.182, 15.314], [3.382, 9.132, 23.348], [4.63, 5.63, 24.932], [6.103, 5.631, 23.541], [3.382, 5.634, 23.348], [10.029, 3.883, 21.505], [7.527, 9.225, 19.63], [0.524, 7.381, 25.356], [-0.254, 2.3, 19.517], [2.236, 0.413, 21.692], [8.86, 2.109, 21.241], [7.496, 3.847, 21.552], [2.23, 3.88, 21.708], [0.524, 0.38, 25.356], [4.746, 7.281, 21.554], [5.775, 3.88, 25.354], [5.01, 8.986, 19.821], [5.74, 8.928, 15.558], [8.906, 2.388, 17.704], [-0.179, 4.198, 16.722], [2.316, 2.194, 19.726], [4.912, 0.534, 14.01], [8.215, 1.888, 12.956], [3.494, -0.314, 16.158], [5.124, 6.819, 14.678], [3.807, 8.639, 14.008], [4.978, 2.229, 19.545], [3.937, 8.529, 17.78], [3.775, 6.713, 16.382], [5.128, 5.56, 19.714], [8.839, 7.808, 16.778], [9.136, 6.684, 14.512], [6.569, 5.668, 11.456], [6.118, 7.464, 18.012], [7.142, 3.827, 17.969], [2.21, 3.198, 16.743], [0.097, 9.277, 17.016], [7.655, 5.973, 17.402], [1.555, 8.49, 13.961], [1.509, 0.37, 17.997], [7.235, 9.342, 17.188], [1.834, 5.858, 16.822], [2.426, 9.173, 19.809], [10.163, 0.846, 13.454], [1.562, 4.298, 14.587], [3.318, 1.533, 17.686], [8.839, 0.317, 17.196], [-0.132, 5.614, 19.65]]}, "run_times": ["melt and quench of 2 cells with the learned potential PET-MAD, 64 runs (174 atoms): 2,160 to 6,438 s each on 4 vCPUs (AMD EPYC, Intel Xeon).", "r²SCAN relaxation in VASP, 128 runs (174 atoms): 1,332 to 7,507 s each on 16 vCPUs (AMD EPYC, Intel Xeon).", "HSE06 single point in VASP, 4 runs (174 atoms): 1,498 to 1,744 s each on 16 vCPUs (AMD EPYC)."]}